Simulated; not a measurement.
{"formula": "K2AgPbF6", "space_group": "P2_1/c", "property": "plasma frequency and Fermi velocity", "method": {"name": "r²SCAN", "program": "The DFT code and BoltzTraP2 26.3.1", "known_error": "In our tests on 28 metals, its plasma frequencies missed the measured ones by 13% in the median and were mostly too high, most of all in the magnets Fe and FeSn, at 1.7 and 2.6 times the measured."}, "notes": ["BoltzTraP2 interpolated the bands from 468 irreducible k-points. The sums over the Fermi surface are at 300 K, without spin–orbit coupling. The plasma frequency is Drude's, unscreened. All electrons are taken to have one mean free path λ, which isn't calculated. Correlations that make electrons heavier are left out."], "caution": "The crystal's structure or ground state is in some doubt; see the notes after the results.", "values": {"plasma_frequency_eV": 2.14, "rms_fermi_velocity_1e5_m_per_s": 4.12, "resistivity_times_mean_free_path_1e-16_ohm_m2": 44.3, "lowest_plasma_frequency_eV": 2.09, "highest_plasma_frequency_eV": 2.19, "resistivity_times_mean_free_path_along_best_axis_1e-16_ohm_m2": 42.6, "resistivity_times_mean_free_path_along_worst_axis_1e-16_ohm_m2": 46.1}, "structure": {"cell": {"a": 6.2, "b": 6.414, "c": 10.718, "beta": 124.56}, "sites": [["K", "4e", 0.2323, 0.052, 0.7485], ["Ag", "2a", 0, 0, 0], ["Pb", "2d", 0.5, 0, 0.5], ["F", "4e", 0.1559, 0.2062, 0.4516], ["F", "4e", 0.2434, 0.7089, 0.448], ["F", "4e", 0.3435, 0.0371, 0.2483]], "relaxed_in": "r²SCAN", "starting_structure": "a calculated one from the Alexandria database"}, "ground_state": {"method": "r²SCAN", "program": "dft", "energy_above_hull_meV_per_atom": 48, "magnetic_order": "none"}, "notes_on_the_results": {"notes": ["The plasma frequency is 2.19 eV along b, 2.15 at 9° from the normal to the ab plane and 2.09 at 9° from a, with a root mean square of 2.14. On their own k-mesh, these sums have 0.18 states per eV and atom at the Fermi level.", "The resistivity times λ is 42.6 × 10⁻¹⁶ Ω m² along b, 44.2 at 11° from the normal to the ab plane and 46.1 at 11° from a, with a harmonic mean of 44.3.", "The remaining notes are on the crystal's structure and ground state.", "In our runs, under 1% of the halogen-rich crystals that began from a measured structure were metals without moments. So the real crystal may distort, split its valences or take moments, and have a gap, though HSE06 seldom opened one in such a metal's own structure."]}, "run_times": {"this_property": ["r²SCAN single point with band energies, 5 runs (20 atoms, 140 k-points): from 13 s (bands at 168 k-points) to 41 s (bands at 320 k-points) on 16 vCPUs, summing to 2.1 min.", "BoltzTraP2, band interpolation and Boltzmann transport, 3 runs (20 atoms, 2 bands): from 2 s (67 irreducible k-points) to 2 s (468 irreducible k-points) on 4 vCPUs (AMD EPYC), summing to 6 s.", "Together these used 33 vCPU-minutes."]}}